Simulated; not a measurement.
{"formula": "CuZn2GaTe4", "space_group": "I-42m", "property": "dielectric response", "method": {"name": "r²SCAN perturbation theory for the field, and r²SCAN+rVV10 finite displacements for the vibrations, at 0 K", "program": "dft", "known_error": "In our tests against measurements, in r²SCAN, electronic permittivities over 5, in transition metals' compounds, were typically 16% too high (12 crystals), and static ones under 20 in those compounds were 13% off (10, mostly measured at room temperature)."}, "notes": ["In our tests on crystals that have gaps under 1.5 eV and no Pb or Bi, the electronic permittivity was up to 40% off.", "Our six compounds of Cu had electronic permittivities 15 to 38% too high.", "The indices and the reflectance, at normal incidence, hold well below the gap and above the vibrations, and the polarisability is by Clausius and Mossotti's relation. A single permittivity is a mean over directions, and the single index and the reflectance follow from the mean electronic permittivity. The principal indices are listed lowest first, and the birefringence is their spread.", "Tensors have x along a and y in the plane of a and b, and a Born tensor is that of the atom at its site's listed position, with a row for each direction of the field.", "The listed frequencies are harmonic, at Γ and transverse, with each degenerate set given once. Stability away from Γ wasn't calculated.", "The static permittivity is for a cell that keeps its shape, so it leaves out any part from a piezoelectric strain.", "The values leave out spin–orbit coupling.", "The remaining notes are on the crystal's structure and ground state.", "r²SCAN+rVV10 puts Cu's and Ag's filled d levels too high, so such a compound's gap is typically 0.6 to 1.1 eV too narrow, and can close.", "With spin–orbit coupling a gap in r²SCAN+rVV10 is usually too narrow, so it needn't be nearer the real one than the gap without."], "structure": {"cell": {"a": 6.043, "c": 12.049}, "sites": [["Cu", "2a", 0, 0, 0], ["Zn", "4d", 0, 0.5, 0.25], ["Ga", "2b", 0, 0, 0.5], ["Te", "8i", 0.245, 0.245, 0.1228]], "relaxed_in": "r²SCAN+rVV10", "starting_structure": "a calculated one from the Materials Project"}, "values": {"static_permittivity": 11.5, "electronic_permittivity": 9.4, "ionic_permittivity": 2.13, "refractive_index": 3.07, "principal_refractive_indices": [3.047, 3.074, 3.074], "birefringence": 0.027, "reflectance_below_the_gap": 0.258, "electronic_polarisability_Å3_per_formula_unit": 38.7, "static_permittivity_tensor": [[11.5, 0, 0], [0, 11.5, 0], [0, 0, 11.6]], "electronic_permittivity_tensor": [[9.45, 0, 0], [0, 9.45, 0], [0, 0, 9.29]], "born_charges_e": [{"site": "Cu", "mean": 0.72, "tensor": [[0.7, 0, 0], [0, 0.7, 0], [0, 0, 0.77]]}, {"site": "Zn", "mean": 1.99, "tensor": [[1.95, -0.19, 0], [0.19, 1.95, 0], [0, 0, 2.06]]}, {"site": "Ga", "mean": 2.53, "tensor": [[2.51, 0, 0], [0, 2.51, 0], [0, 0, 2.56]]}, {"site": "Te", "mean": -1.81, "tensor": [[-1.78, 0.11, 0.35], [0.11, -1.78, 0.35], [0.21, 0.21, -1.86]]}], "infrared_active_frequencies_cm-1": [56, 76, 78, 154, 165, 180, 182, 184, 203, 205], "permittivity_that_each_adds": [0.05, 0.0, 0.06, 0.05, 0.01, 0.1, 0.53, 0.58, 0.61, 0.13], "other_optical_frequencies_cm-1": [71, 134, 136, 149, 190], "highest_polar_longitudinal_frequency_cm-1": 216}, "ground_state": {"method": "r²SCAN+rVV10", "program": "dft", "energy_above_hull_meV_per_atom": 5, "magnetic_order": "none"}, "notes_on_the_results": {"notes": ["Of the 2.13 that the ions add to the mean permittivity, 0.61 comes from the vibration at 203 cm⁻¹ (kinetic energy 68% Ga and 30% Te), 0.58 from that at 184 cm⁻¹ (69% Zn and 27% Te) and 0.53 from that at 182 cm⁻¹ (57% Zn and 41% Te). The lowest vibration that adds 0.1 or more is at 180 cm⁻¹ (49% Zn and 41% Te), and adds 0.10. The polar vibrations' mean frequency, weighted by what each adds and taken over inverse squares, is 177 cm⁻¹. That leaves out those under 78 cm⁻¹, which together add only 0.05.", "The lowest optical vibration's kinetic energy is 55% Te, 23% Zn and 15% Cu, and the highest one's 65% Ga and 31% Te."]}, "run_times": {"this_property": ["r²SCAN+rVV10 finite-difference Γ-point phonons with their ground state (8 atoms, 5×5×5 k-mesh): 2.3 min on 16 vCPUs (AMD EPYC).", "r²SCAN DFPT permittivity and Born charges with their ground state (8 atoms, 5×5×5 k-mesh, 10×10×10 k-mesh for the field's response in a reduced basis): 2.4 min on 16 vCPUs (AMD EPYC).", "Together these used 75 vCPU-minutes."]}}